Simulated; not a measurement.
{"formula": "Ba2SiSe5", "space_group": "Cm", "property": "Raman spectrum", "method": {"name": "harmonic modes at Γ, from force constants by displacements in r²SCAN+rVV10, and Born charges and Raman tensors by perturbation theory in r²SCAN, with Placzek's formula for a powder's areas at 532 nm and 300 K, off resonance", "program": "The DFT code, with our own scripts for the modes, their symmetries and their areas", "known_error": "In our tests on 40 insulators, half of 110 measured Raman lines were met within 1.4%, and nine in ten within 7%; the line of largest area was the one that is measured strongest in 8 of 10 crystals (whose spectra we took from memory), and no efficiency was set against a measured one."}, "notes": ["Strongest means of largest area. Widths aren't calculated, and a narrow line may stand taller.", "Only a few kinds of bond are examined in naming a mode's motion, so it may also stretch others.", "Stability away from Γ wasn't calculated.", "The remaining notes are on the crystal's structure and ground state.", "The gap in r²SCAN+rVV10 is typically 20 to 30% too narrow, by our tests."], "caution": "Some of these results are doubtful; see the notes after them.", "structure": {"cell": {"a": 8.641, "b": 10.476, "c": 7.072, "beta": 130.83}, "sites": [["Ba", "4b", 0, 0.2386, 0], ["Si", "2a", 0.1304, 0, 0.6521], ["Se", "2a", 0.3118, 0, 0.0674], ["Se", "2a", 0.3474, 0, 0.5579], ["Se", "2a", 0.6891, 0, 0.9431], ["Se", "4b", 0.4771, 0.3085, 0.5077]], "relaxed_in": "r²SCAN+rVV10", "starting_structure": "a calculated one from the Alexandria database"}, "values": {"lines_allowed_by_symmetry": 21, "strongest_line_cm-1": 266, "strongest_line_percent_of_area": 27, "strongest_line_efficiency_1e-9_per_cm_per_sr": 2000, "total_efficiency_1e-9_per_cm_per_sr": 7500, "lines": [{"frequency_cm-1": 36, "symmetry": "A″", "area_percent_of_strongest": null, "kinetic_energy_and_motion": "Ba 54%, Se 46%"}, {"frequency_cm-1": 48, "symmetry": "A′", "area_percent_of_strongest": null, "kinetic_energy_and_motion": "Ba 49%, Se 49%"}, {"frequency_cm-1": 56, "symmetry": "A″", "area_percent_of_strongest": 14, "kinetic_energy_and_motion": "Se 52%, Ba 47%"}, {"frequency_cm-1": 59, "symmetry": "A′", "area_percent_of_strongest": 17, "kinetic_energy_and_motion": "Se 68%, Ba 30%"}, {"frequency_cm-1": 65, "symmetry": "A′", "area_percent_of_strongest": 7, "kinetic_energy_and_motion": "Ba 51%, Se 45%"}, {"frequency_cm-1": 67, "symmetry": "A″", "area_percent_of_strongest": 9, "kinetic_energy_and_motion": "Se 74%, Ba 26%; turns SiSe₅ groups"}, {"frequency_cm-1": 87, "symmetry": "A″", "area_percent_of_strongest": 2, "kinetic_energy_and_motion": "Ba 59%, Se 41%"}, {"frequency_cm-1": 88, "symmetry": "A″", "area_percent_of_strongest": 2, "kinetic_energy_and_motion": "Se 86%"}, {"frequency_cm-1": 88, "symmetry": "A′", "area_percent_of_strongest": 3, "kinetic_energy_and_motion": "Ba 52%, Se 45%"}, {"frequency_cm-1": 102, "symmetry": "A′", "area_percent_of_strongest": 11, "kinetic_energy_and_motion": "Se 72%, Ba 26%; bends SiSe₅ groups"}, {"frequency_cm-1": 109, "symmetry": "A″", "area_percent_of_strongest": 5, "kinetic_energy_and_motion": "Se 62%, Ba 38%"}, {"frequency_cm-1": 115, "symmetry": "A″", "area_percent_of_strongest": 9, "kinetic_energy_and_motion": "Se 77%, Ba 21%; bends SiSe₅ groups"}, {"frequency_cm-1": 118, "symmetry": "A′", "area_percent_of_strongest": 11, "kinetic_energy_and_motion": "Se 91%; bends SiSe₅ groups"}, {"frequency_cm-1": 135, "symmetry": "A′", "area_percent_of_strongest": 20, "kinetic_energy_and_motion": "Se 94%; bends SiSe₅ groups"}, {"frequency_cm-1": 152, "symmetry": "A′", "area_percent_of_strongest": 44, "kinetic_energy_and_motion": "Se 90%; bends SiSe₅ groups"}, {"frequency_cm-1": 162, "symmetry": "A″", "area_percent_of_strongest": 4, "kinetic_energy_and_motion": "Se 91%; bends SiSe₅ groups"}, {"frequency_cm-1": 228, "symmetry": "A′", "area_percent_of_strongest": 92, "kinetic_energy_and_motion": "Se 98%; stretches Si–Se symmetrically"}, {"frequency_cm-1": 266, "symmetry": "A′", "area_percent_of_strongest": 100, "kinetic_energy_and_motion": "Se 100%; stretches Se–Se"}, {"frequency_cm-1": 362, "symmetry": "A′", "area_percent_of_strongest": 6, "kinetic_energy_and_motion": "Si 82%, Se 18%; stretches Si–Se"}, {"frequency_cm-1": 446, "symmetry": "A′", "area_percent_of_strongest": 3, "kinetic_energy_and_motion": "Si 84%, Se 16%; stretches Si–Se antisymmetrically"}, {"frequency_cm-1": 464, "symmetry": "A″", "area_percent_of_strongest": 5, "kinetic_energy_and_motion": "Si 85%, Se 15%; stretches Si–Se antisymmetrically"}], "optical_modes_by_where_symmetry_allows_them": {"Raman and infrared": "12A′ + 9A″"}, "mean_electronic_permittivity": 5.62}, "ground_state": {"method": "r²SCAN+rVV10", "program": "dft", "energy_above_hull_meV_per_atom": 88, "magnetic_order": "none"}, "notes_on_the_results": {"notes": ["Its lines under 50 cm⁻¹ aren't counted among the strongest, in the shares or in the efficiencies. They lie close to the laser's own line, and their areas go nearly as the inverse square of an unsure frequency. As calculated, and in percent of the strongest line above 50 cm⁻¹, those areas are 19 at 36 and 5 at 48 cm⁻¹.", "The line at 228 cm⁻¹ is 92% as strong as the strongest, so a small error could make them change places.", "In the vibration at 266 cm⁻¹, with the largest move of an atom taken as 0.1 Å, the first-order changes of length include 0.00 to +0.02 Å for Si–Se (2.25 to 2.36 Å long, and changing most at 2.36), −0.20 Å for Se–Se (2.37 Å long) and −0.05 to +0.07 Å for Ba–Se (3.33 to 3.92 Å long, and changing most at 3.92).", "For the three strongest lines above 50 cm⁻¹, the sites with at least 15% of the kinetic energy are: Se2 (51%) and Se3 (48%) in the A′ line at 266 cm⁻¹; Se4 (48%), Se1 (33%) and Se2 (18%) in the A′ line at 228 cm⁻¹; Se4 (34%), Se1 (26%) and Se2 (26%) in the A′ line at 152 cm⁻¹. An element's sites are numbered in the structure's order.", "With a least direct gap of only 1.23 eV in r²SCAN+rVV10, the Raman strengths are rough, and in our test a gap of 1.2 eV gave ZnO the wrong strongest line. They grow fast as a gap narrows, so any error in the gap shows in them, and a laser of 2.33 eV that is near the real gap, or above it, gives other strengths, by resonance.", "Polar modes are given at their transverse frequencies, with only the Raman area that is scattered within about 15 cm⁻¹ of those. Their longitudinal and oblique waves scatter at other frequencies, up to 476 cm⁻¹, and are left out of the lines, the total and the shares."]}, "run_times": {"this_property": ["r²SCAN+rVV10 finite-difference Γ-point phonons with their ground state (8 atoms, 90 k-points): 3.2 min on 16 vCPUs (Intel Xeon).", "r²SCAN DFPT permittivity and Born charges with their ground state (8 atoms, 90 k-points, further k-points of its own for the field's response): 50 s on 16 vCPUs (Intel Xeon).", "r²SCAN DFPT Raman tensors and χ⁽²⁾ with their ground state (8 atoms, 4×4×4 k-mesh, 5×5×5 k-mesh for the density and further k-points of its own for the field's response): 7.0 min on 16 vCPUs (Intel Xeon).", "Together these used 3.0 vCPU-hours."]}}